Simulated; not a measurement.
{"formula": "Ag2ZnGeS4", "space_group": "I-4", "property": "point defect", "of": {"defect": "Ag on Zn's site"}, "method": {"name": "r²SCAN supercell at one k-point, searched from several starting structures in PBEsol, corrected for its size, and set against HSE06's band edges", "program": "VASP 6.6.1, with our DFT code for the band edges and the permittivity, and pydefect 0.10.1 for the correction", "known_error": "This sort of defect wasn't checked systematically, but donors' levels deeper than 0.1 eV were 0.4 eV from measured ones on average, and anion vacancies' 0.6 eV; formation energies were 0.5 eV off for Schottky and Frenkel pairs, nearly all in halides, and a like calculation of neutral oxygen vacancies was 0.8 eV off."}, "notes": ["Charges from +3 to −3 were calculated, in a supercell of 48 atoms whose images lie 10.5 Å apart. There, at one mean-value k-point, away from Γ, VASP relaxed 23 defect structures with PBEsol, and then, with r²SCAN, the best at each charge that the defect held. A relaxation stops, often at its first step in the second functional, once it is predicted to gain under 4 meV more in the first or 8 meV in the second, and that gain is counted. One that runs out of steps may have up to 50 meV left. The size correction (after Kumagai and Oba) uses a static permittivity of 9.1 to 9.2 by axis.", "Where Ag has a partly filled d or f shell, its levels are less sure, since r²SCAN misplaces such a shell.", "The remaining notes are on the crystal's structure and ground state.", "r²SCAN puts Cu's and Ag's filled d levels too high, so such a compound's gap is typically 0.6 to 1.1 eV too narrow, and can close."], "caution": "Some of these results are doubtful; see the notes after them.", "structure": {"cell": {"a": 5.743, "c": 10.414}, "sites": [["Ag", "2a", 0, 0, 0], ["Ag", "2c", 0, 0.5, 0.25], ["Zn", "2b", 0, 0, 0.5], ["Ge", "2d", 0, 0.5, 0.75], ["S", "8g", 0.2101, 0.2598, 0.6275]], "relaxed_in": "r²SCAN", "starting_structure": "a calculated one from the Materials Project"}, "values": {"host_band_gap_eV": 2.16, "stable_charges": [0, -1], "further_charges_may_be_stable": true, "transition_levels": [{"charges": "0/-1", "above_valence_band_eV": null, "below_conduction_band_eV": null}], "formation_energy_with_fermi_level_at_valence_band_top_eV": {"0": null, "-1": 1.2, "-2": 4.1, "-3": 6.31}, "formation_energy_with_fermi_level_in_mid_gap_eV": 0.12, "growth_for_these_energies": {"favours_the_defect": "most", "chemical_potentials_from_elements_at_0_K_eV": {"Ag": -0.26, "Zn": -2.08}, "in_equilibrium_with": ["elemental S", "solid Ag₂GeS₃ from our own calculations", "solid Ag₈GeS₆ from the Materials Project"]}, "opposite_growth": {"chemical_potentials_from_elements_at_0_K_eV": {"Ag": -0.06, "Zn": -1.36}, "in_equilibrium_with": ["elemental Ge", "solid ZnS from the Materials Project", "solid GeS₂ from the Materials Project"], "adds_to_formation_energy_eV": 0.51}, "unpaired_electrons": {"0": 1, "-1": 0}}, "ground_state": {"method": "r²SCAN", "program": "our DFT code", "energy_above_hull_meV_per_atom": 0, "magnetic_order": "none"}, "notes_on_the_results": {"notes": ["Aligned by the mean electrostatic potential, HSE06's valence-band top lies 0.48 eV below r²SCAN's, and its conduction-band bottom 0.22 eV above r²SCAN's, whose gap is 1.45 eV with the supercell's settings. Unless it is said below, a deep level stays put while those edges move, so its depth changes by that edge's shift.", "No positive state was found to be stable in the gap (though the crossing (+1/0) lies only 0.13 eV inside the valence band). It isn't clear whether one of its orbitals shifts with a band edge from r²SCAN to HSE06, which leaves its acceptor level (between 0.29 and 0.78 eV above the valence-band top) unsettled.", "At a charge of −1, it has 4 S at 2.50 Å, where Zn had 4 S at 2.33 Å. At a charge of 0, with one unpaired electron and 52% of the atoms' spin on two Ag and five S, it has 4 S at 2.46 to 2.51 Å, where Zn had 4 S at 2.33 Å.", "At a charge of 0 the defect can capture an electron from the conduction-band bottom, which frees 1.38 eV. Its luminescence isn't settled, since its level (0/−1) turns on whether one of its orbitals moves with a band edge, which is in doubt, so these numbers are only for information. The atoms then move, by 1.8 amu^½ Å in mass-weighted distance, and give 0.12 eV to phonons, so the emission peaks at 1.26 eV. Of that relaxation, 0.07 eV is the correction for the cell's size, mostly for the ions' polarisation beyond it. The motion and its forces are only those within the cell. They relax too little within the cell for the phonons' energy to be told from noise, but by a classical estimate the band is 0.19 eV wide at half its height at 300 K. As it came, that energy is 30 meV, for a Huang–Rhys factor of 4.0, which is only for information. The two states' parabolas cross 3.3 eV up, which is the classical barrier to capture without light. Any error in HSE06's gap passes into these energies.", "These further numbers aren't settled. At a charge of 0 the search for a trapped hole found one that is bound by 0.61 eV, but only 18% of it lies on its leading atom. The distortion that traps the hole costs 0.13 eV, so that its light would peak at 1.41 eV.", "These numbers aren't settled, and are only for information. With the Fermi level at the valence-band top, the formation energy came out at 1.48 eV at a charge of +2, 0.55 eV at +1 and 0.42 eV at 0. Counted from the valence-band top, the runs put the level (0/−1) at 0.78 eV.", "With the Fermi level less than 0.96 eV below the conduction-band bottom its energy is below zero, so it would form until it had pushed the Fermi level back.", "At a charge of −2, where it isn't stable, the last carriers may be the band's own, which only so small a cell holds near the defect. Only the nearest neighbours are listed, so longer bonds may be left out."]}, "run_times": {"this_property": ["Our DFT code, r²SCAN single point (8 atoms, 4×4×4 k-mesh): 9 s on 4 vCPUs (Intel Xeon Platinum 8375C).", "Our DFT code, HSE06 single point with band energies (8 atoms, 5×5×5 k-mesh, bands at 2 k-points): 73 s on 16 vCPUs (AMD EPYC).", "Our DFT code, r²SCAN single point with band energies (8 atoms, 5×5×5 k-mesh, bands at 4 k-points): 8 s on 4 vCPUs (AMD EPYC).", "Our DFT code, r²SCAN DFPT Γ-point phonons, permittivity and Born charges with their ground state (8 atoms, 128 k-points, further k-points of its own for the field's response): 2.9 min on 4 vCPUs (Intel Xeon Platinum 8375C).", "pydefect, finite-size charge corrections, 37 runs: 2 to 3 s each on 4 vCPUs, summing to 75 s.", "Its runs, timed or not, include those on the perfect crystal, and any on an element, but not those behind its hull of competing phases."]}}